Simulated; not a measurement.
{"material": "amorphous Ba₂La₂O₅ on 4H-SiC", "family": "amorphous insulators on GaN and silicon carbide", "design": {"channel": "4H-SiC", "host": "Ba", "guest": "La", "share": 0.5, "nitrogen": 0}, "what": "one periodic stack of amorphous Ba₂La₂O₅ and 4H-SiC(0001), with two interfaces", "formula": "Ba18La18C120H24O57Si120", "method": "Quenched from the melt with the learned potential PET-MAD, and partly relaxed in r²SCAN with the channel's inner planes held. The barriers use this stack's line-up, HSE06 edges for the channel, and dielectric-dependent PBE0 edges for the vibrating glass. The channel is two mirrored halves, whose backs are capped with hydrogen and face each other across a gap.", "check_against_measurements": {"summary": "Barriers for holes were compared with 18 photoemission values from three groups, mostly of simple oxides on GaN. A change of insulator within one group's values was 0.63 eV off, against 1.03 eV for predicting no change, but among the metal oxides alone it was hardly better than predicting no change. Barriers for electrons failed the same check (1.6 eV off, no better than no change), and oxynitrides, the interface's own dipole and the other properties are unchecked.", "properties": {"barrier for holes": {"bar": "missed, with an error in a change of 0.63 eV, where 0.5 was allowed and predicting no change gives 1.03", "least_change_taken_as_resolved": "0.65 eV"}}, "failed": {"barrier for electrons": "an error in a change of 1.63 eV, against a bar of 0.50 and 1.60 for predicting no change"}}, "known_limit": "Against 12 measured cases on GaN and SiC, ten of this method's conduction edges were within about 0.8 eV, as often high as low. MgO's was about 3 eV too low, and that of an oxide of Al and Ti 1.5 eV too high. So a change in the barrier for electrons between insulators was no better than predicting none.", "caveats": ["By our own rule, a cell is partly crystallised if its cations' strongest Bragg peak is over half a perfect crystal's. Glassy ones have 0.15 to 0.4 of it, and some lie between.", "The hybrid's gaps of these glasses can miss those of real films by about 2 eV either way. Silica's is 9.9 eV against a measured 8.9 (Afanas'ev and Stesmans, 2000), and MgO's barriers on GaN are 2.3 eV for holes and 0.1 for electrons, against a measured 1.2 and 2.8 (Supardan and colleagues, 2019)."], "quench_ps": 13.8, "partly_crystallised": false, "strongest_bragg_peak_of_the_cations": 0.411, "barriers_ev": {"electrons": -0.538, "holes": 1.645}, "r2scan_gap_at_one_k_point_ev": 1.934, "largest_force_left_ev_angstrom": 0.274, "structure_from_learned_potential": {"lattice_angstrom": [[9.228, 5.328, 0.0], [-9.228, 5.328, 0.0], [0.0, 0.0, 49.306]], "sites_fractional": [["Si", 0.0018, 0.5012, 0.5438], ["Si", 0.1733, 0.8346, 0.5573], ["Si", 0.999, 0.0009, 0.5579], ["Si", 0.1649, 0.3315, 0.5565], ["Si", 0.3295, 0.6562, 0.5557], ["Si", 0.3356, 0.1715, 0.5583], ["Si", 0.506, 0.5021, 0.5563], ["Si", 0.6651, 0.836, 0.5583], ["Si", 0.5027, 0.0067, 0.5572], ["Si", 0.6692, 0.3351, 0.5559], ["Si", 0.8429, 0.6707, 0.557], ["Si", 0.8326, 0.1716, 0.5558], ["C", 0.17, 0.6685, 0.5421], ["C", 0.3353, 0.0038, 0.5443], ["C", 0.1666, 0.1665, 0.5442], ["C", 0.335, 0.4955, 0.5429], ["C", 0.4966, 0.8323, 0.5448], ["C", 0.5024, 0.3347, 0.5435], ["C", 0.6727, 0.6713, 0.5446], ["C", 0.8321, 0.0017, 0.5443], ["C", 0.667, 0.1688, 0.5427], ["C", 0.8342, 0.5019, 0.5421], ["C", 0.006, 0.8366, 0.5441], ["C", 0.0019, 0.3336, 0.5418], ["Si", 0.1688, 0.6688, 0.5035], ["Si", 0.3336, 0.0014, 0.5056], ["Si", 0.1671, 0.1663, 0.5056], ["Si", 0.3342, 0.4989, 0.5048], ["Si", 0.5, 0.8334, 0.5057], ["Si", 0.4995, 0.3328, 0.5052], ["Si", 0.668, 0.6683, 0.5056], ["Si", 0.8325, 0.9995, 0.5056], ["Si", 0.6656, 0.1661, 0.5048], ["Si", 0.8317, 0.5004, 0.5035], ["Si", 0.0012, 0.8349, 0.5055], ["Si", 0.0004, 0.3317, 0.5034], ["C", 0.1667, 0.5, 0.4921], ["C", 0.3333, 0.8333, 0.4921], ["C", 0.1667, 1.0, 0.4921], ["C", 0.3333, 0.3333, 0.4921], ["C", 0.5, 0.6667, 0.4921], ["C", 0.5, 0.1667, 0.4921], ["C", 0.6667, 0.5, 0.4921], ["C", 0.8333, 0.8333, 0.4921], ["C", 0.6667, 1.0, 0.4921], ["C", 0.8333, 0.3333, 0.4921], ["C", 0.0, 0.6667, 0.4921], ["C", 0.0, 0.1667, 0.4921], ["Si", 0.1667, 0.5, 0.4537], ["Si", 0.3333, 0.8333, 0.4537], ["Si", 0.1667, 1.0, 0.4537], ["Si", 0.3333, 0.3333, 0.4537], ["Si", 0.5, 0.6667, 0.4537], ["Si", 0.5, 0.1667, 0.4537], ["Si", 0.6667, 0.5, 0.4537], ["Si", 0.8333, 0.8333, 0.4537], ["Si", 0.6667, 1.0, 0.4537], ["Si", 0.8333, 0.3333, 0.4537], ["Si", 0.0, 0.6667, 0.4537], ["Si", 0.0, 0.1667, 0.4537], ["C", 0.1667, 0.6667, 0.4409], ["C", 0.3333, 0.0, 0.4409], ["C", 0.1667, 0.1667, 0.4409], ["C", 0.3333, 0.5, 0.4409], ["C", 0.5, 0.8333, 0.4409], ["C", 0.5, 0.3333, 0.4409], ["C", 0.6667, 0.6667, 0.4409], ["C", 0.8333, 0.0, 0.4409], ["C", 0.6667, 0.1667, 0.4409], ["C", 0.8333, 0.5, 0.4409], ["C", 0.0, 0.8333, 0.4409], ["C", 0.0, 0.3333, 0.4409], ["Si", 0.1667, 0.6667, 0.4026], ["Si", 0.3333, 0.0, 0.4026], ["Si", 0.1667, 0.1667, 0.4026], ["Si", 0.3333, 0.5, 0.4026], ["Si", 0.5, 0.8333, 0.4026], ["Si", 0.5, 0.3333, 0.4026], ["Si", 0.6667, 0.6667, 0.4026], ["Si", 0.8333, 0.0, 0.4026], ["Si", 0.6667, 0.1667, 0.4026], ["Si", 0.8333, 0.5, 0.4026], ["Si", 0.0, 0.8333, 0.4026], ["Si", 0.0, 0.3333, 0.4026], ["C", 1.0, 0.5, 0.3899], ["C", 0.1667, 0.8333, 0.3899], ["C", 0.0, 0.0, 0.3899], ["C", 0.1667, 0.3333, 0.3899], ["C", 0.3333, 0.6667, 0.3899], ["C", 0.3333, 0.1667, 0.3899], ["C", 0.5, 0.5, 0.3899], ["C", 0.6667, 0.8333, 0.3899], ["C", 0.5, 1.0, 0.3899], ["C", 0.6667, 0.3333, 0.3899], ["C", 0.8333, 0.6667, 0.3899], ["C", 0.8333, 0.1667, 0.3899], ["Si", 1.0, 0.5, 0.3515], ["Si", 0.1667, 0.8333, 0.3515], ["Si", 0.0, 0.0, 0.3515], ["Si", 0.1667, 0.3333, 0.3515], ["Si", 0.3333, 0.6667, 0.3515], ["Si", 0.3333, 0.1667, 0.3515], ["Si", 0.5, 0.5, 0.3515], ["Si", 0.6667, 0.8333, 0.3515], ["Si", 0.5, 1.0, 0.3515], ["Si", 0.6667, 0.3333, 0.3515], ["Si", 0.8333, 0.6667, 0.3515], ["Si", 0.8333, 0.1667, 0.3515], ["C", 0.1667, 0.6667, 0.3387], ["C", 0.3333, 0.0, 0.3387], ["C", 0.1667, 0.1667, 0.3387], ["C", 0.3333, 0.5, 0.3387], ["C", 0.5, 0.8333, 0.3387], ["C", 0.5, 0.3333, 0.3387], ["C", 0.6667, 0.6667, 0.3387], ["C", 0.8333, 0.0, 0.3387], ["C", 0.6667, 0.1667, 0.3387], ["C", 0.8333, 0.5, 0.3387], ["C", 0.0, 0.8333, 0.3387], ["C", 0.0, 0.3333, 0.3387], ["H", 0.1667, 0.6667, 0.317], ["H", 0.3333, 0.0, 0.317], ["H", 0.1667, 0.1667, 0.317], ["H", 0.3333, 0.5, 0.317], ["H", 0.5, 0.8333, 0.317], ["H", 0.5, 0.3333, 0.317], ["H", 0.6667, 0.6667, 0.317], ["H", 0.8333, 0.0, 0.317], ["H", 0.6667, 0.1667, 0.317], ["H", 0.8333, 0.5, 0.317], ["H", 0.0, 0.8333, 0.317], ["H", 0.0, 0.3333, 0.317], ["Si", 0.0005, 0.5009, 0.0126], ["Si", 0.17, 0.8366, 0.9996], ["Si", 0.0017, 0.0046, 0.9984], ["Si", 0.1645, 0.3358, 0.9991], ["Si", 0.3313, 0.6629, 0.9983], ["Si", 0.3353, 0.1667, 0.9987], ["Si", 0.4954, 0.4968, 0.9992], ["Si", 0.6672, 0.8321, 0.9971], ["Si", 0.5003, 0.9992, 0.999], ["Si", 0.6685, 0.3387, 0.0002], ["Si", 0.8436, 0.6728, 1.0], ["Si", 0.8296, 0.1691, 0.9985], ["C", 0.1685, 0.6688, 0.0134], ["C", 0.335, 0.0007, 0.0125], ["C", 0.168, 0.1696, 0.0117], ["C", 0.3315, 0.4996, 0.0126], ["C", 0.4997, 0.8307, 0.0113], ["C", 0.5001, 0.3339, 0.0126], ["C", 0.6691, 0.666, 0.011], ["C", 0.8324, 0.0019, 0.0111], ["C", 0.6658, 0.1691, 0.0123], ["C", 0.8341, 0.5034, 0.0142], ["C", 0.0045, 0.8394, 0.0126], ["C", 0.9975, 0.3315, 0.0136], ["Si", 0.169, 0.669, 0.0522], ["Si", 0.3337, 0.0007, 0.0507], ["Si", 0.1674, 0.1671, 0.0503], ["Si", 0.3337, 0.5, 0.0507], ["Si", 0.5006, 0.8327, 0.0501], ["Si", 0.4992, 0.3328, 0.0508], ["Si", 0.667, 0.6672, 0.0501], ["Si", 0.8324, 0.9997, 0.05], ["Si", 0.6657, 0.1662, 0.0506], ["Si", 0.8316, 0.5006, 0.0526], ["Si", 0.0009, 0.8356, 0.0508], ["Si", 0.9994, 0.3309, 0.0523], ["C", 0.1667, 0.5, 0.0637], ["C", 0.3333, 0.8333, 0.0637], ["C", 0.1667, 1.0, 0.0637], ["C", 0.3333, 0.3333, 0.0637], ["C", 0.5, 0.6667, 0.0637], ["C", 0.5, 0.1667, 0.0637], ["C", 0.6667, 0.5, 0.0637], ["C", 0.8333, 0.8333, 0.0637], ["C", 0.6667, 1.0, 0.0637], ["C", 0.8333, 0.3333, 0.0637], ["C", 0.0, 0.6667, 0.0637], ["C", 0.0, 0.1667, 0.0637], ["Si", 0.1667, 0.5, 0.1021], ["Si", 0.3333, 0.8333, 0.1021], ["Si", 0.1667, 1.0, 0.1021], ["Si", 0.3333, 0.3333, 0.1021], ["Si", 0.5, 0.6667, 0.1021], ["Si", 0.5, 0.1667, 0.1021], ["Si", 0.6667, 0.5, 0.1021], ["Si", 0.8333, 0.8333, 0.1021], ["Si", 0.6667, 1.0, 0.1021], ["Si", 0.8333, 0.3333, 0.1021], ["Si", 0.0, 0.6667, 0.1021], ["Si", 0.0, 0.1667, 0.1021], ["C", 0.1667, 0.6667, 0.1149], ["C", 0.3333, 0.0, 0.1149], ["C", 0.1667, 0.1667, 0.1149], ["C", 0.3333, 0.5, 0.1149], ["C", 0.5, 0.8333, 0.1149], ["C", 0.5, 0.3333, 0.1149], ["C", 0.6667, 0.6667, 0.1149], ["C", 0.8333, 0.0, 0.1149], ["C", 0.6667, 0.1667, 0.1149], ["C", 0.8333, 0.5, 0.1149], ["C", 0.0, 0.8333, 0.1149], ["C", 0.0, 0.3333, 0.1149], ["Si", 0.1667, 0.6667, 0.1532], ["Si", 0.3333, 0.0, 0.1532], ["Si", 0.1667, 0.1667, 0.1532], ["Si", 0.3333, 0.5, 0.1532], ["Si", 0.5, 0.8333, 0.1532], ["Si", 0.5, 0.3333, 0.1532], ["Si", 0.6667, 0.6667, 0.1532], ["Si", 0.8333, 0.0, 0.1532], ["Si", 0.6667, 0.1667, 0.1532], ["Si", 0.8333, 0.5, 0.1532], ["Si", 0.0, 0.8333, 0.1532], ["Si", 0.0, 0.3333, 0.1532], ["C", 1.0, 0.5, 0.1659], ["C", 0.1667, 0.8333, 0.1659], ["C", 0.0, 0.0, 0.1659], ["C", 0.1667, 0.3333, 0.1659], ["C", 0.3333, 0.6667, 0.1659], ["C", 0.3333, 0.1667, 0.1659], ["C", 0.5, 0.5, 0.1659], ["C", 0.6667, 0.8333, 0.1659], ["C", 0.5, 1.0, 0.1659], ["C", 0.6667, 0.3333, 0.1659], ["C", 0.8333, 0.6667, 0.1659], ["C", 0.8333, 0.1667, 0.1659], ["Si", 1.0, 0.5, 0.2043], ["Si", 0.1667, 0.8333, 0.2043], ["Si", 0.0, 0.0, 0.2043], ["Si", 0.1667, 0.3333, 0.2043], ["Si", 0.3333, 0.6667, 0.2043], ["Si", 0.3333, 0.1667, 0.2043], ["Si", 0.5, 0.5, 0.2043], ["Si", 0.6667, 0.8333, 0.2043], ["Si", 0.5, 1.0, 0.2043], ["Si", 0.6667, 0.3333, 0.2043], ["Si", 0.8333, 0.6667, 0.2043], ["Si", 0.8333, 0.1667, 0.2043], ["C", 0.1667, 0.6667, 0.2171], ["C", 0.3333, 0.0, 0.2171], ["C", 0.1667, 0.1667, 0.2171], ["C", 0.3333, 0.5, 0.2171], ["C", 0.5, 0.8333, 0.2171], ["C", 0.5, 0.3333, 0.2171], ["C", 0.6667, 0.6667, 0.2171], ["C", 0.8333, 0.0, 0.2171], ["C", 0.6667, 0.1667, 0.2171], ["C", 0.8333, 0.5, 0.2171], ["C", 0.0, 0.8333, 0.2171], ["C", 0.0, 0.3333, 0.2171], ["H", 0.1667, 0.6667, 0.2388], ["H", 0.3333, 0.0, 0.2388], ["H", 0.1667, 0.1667, 0.2388], ["H", 0.3333, 0.5, 0.2388], ["H", 0.5, 0.8333, 0.2388], ["H", 0.5, 0.3333, 0.2388], ["H", 0.6667, 0.6667, 0.2388], ["H", 0.8333, 0.0, 0.2388], ["H", 0.6667, 0.1667, 0.2388], ["H", 0.8333, 0.5, 0.2388], ["H", 0.0, 0.8333, 0.2388], ["H", 0.0, 0.3333, 0.2388], ["O", 0.4967, 0.0512, 0.721], ["O", 0.3013, 0.6226, 0.588], ["O", 0.9904, 0.9971, 0.5908], ["O", 0.6611, 0.4137, 0.9085], ["O", 0.5048, 0.0004, 0.9662], ["O", 0.1121, 0.1699, 0.8315], ["Ba", 0.8389, 0.0608, 0.6241], ["La", 0.6842, 0.0574, 0.7506], ["O", 0.8621, 0.6614, 0.5894], ["La", 0.3289, 0.4017, 0.6191], ["O", 0.7733, 0.0861, 0.8431], ["La", 0.6831, 0.6033, 0.9392], ["O", 0.4695, 0.0717, 0.8389], ["Ba", 0.2605, 0.8158, 0.7501], ["La", 0.4829, 0.2088, 0.7983], ["Ba", 0.9346, 0.3402, 0.8058], ["O", 0.6659, 0.4781, 0.6472], ["O", 0.8395, 0.3577, 0.7124], ["O", 0.8713, 0.6703, 0.9674], ["La", 0.7852, 0.475, 0.749], ["O", 0.8036, 0.4198, 0.842], ["La", 0.5604, 0.1921, 0.9356], ["O", 0.0933, 0.696, 0.914], ["Ba", 0.114, 0.7635, 0.8163], ["O", 0.0496, 0.1012, 0.9009], ["O", 0.6736, 0.0835, 0.9073], ["Ba", 0.1433, 0.9591, 0.624], ["O", 0.5128, 0.5058, 0.5895], ["Ba", 0.5095, 0.8551, 0.82], ["O", 0.1585, 0.6288, 0.6469], ["Ba", 0.0103, 0.5096, 0.9511], ["O", 0.6154, 0.4592, 0.7802], ["O", 0.5357, 0.6382, 0.8153], ["Ba", 0.2738, 0.3003, 0.9332], ["O", 0.1731, 0.8234, 0.9671], ["Ba", 0.3763, 0.8173, 0.9282], ["O", 0.9792, 0.6053, 0.777], ["Ba", 0.8892, 0.8724, 0.703], ["La", 0.1098, 0.1127, 0.7758], ["O", 0.4678, 0.979, 0.6548], ["Ba", 0.4853, 0.5904, 0.7578], ["O", 0.1228, 0.0953, 0.7285], ["La", 0.4127, 0.811, 0.6162], ["La", 0.6767, 0.1439, 0.6855], ["O", 0.7924, 0.0444, 0.7059], ["O", 0.9068, 0.7893, 0.8416], ["Ba", 0.9091, 0.5547, 0.6743], ["La", 0.697, 0.5644, 0.8219], ["O", 0.3039, 0.6489, 0.9661], ["O", 0.7901, 0.2774, 0.6463], ["O", 0.5114, 0.0221, 0.5904], ["O", 0.8327, 0.8018, 0.9118], ["La", 0.3041, 0.4391, 0.824], ["O", 0.3414, 0.1655, 0.9658], ["O", 0.3418, 0.1859, 0.5915], ["La", 0.6742, 0.2006, 0.8654], ["O", 0.1895, 0.8169, 0.5896], ["Ba", 0.0599, 0.3066, 0.7214], ["O", 0.8446, 0.2034, 0.5877], ["O", 0.6904, 0.3704, 0.9678], ["O", 0.5074, 0.8452, 0.7686], ["O", 0.8336, 0.1863, 0.9657], ["O", 0.4744, 0.3545, 0.8355], ["O", 0.6537, 0.837, 0.5919], ["O", 0.3162, 0.56, 0.7113], ["O", 0.7154, 0.6045, 0.7195], ["O", 0.2691, 0.3539, 0.78], ["La", 0.9255, 0.0085, 0.8588], ["O", 0.6721, 0.8265, 0.9638], ["La", 0.319, 0.7236, 0.6806], ["O", 0.6885, 0.3538, 0.5882], ["Ba", 0.2953, 0.0678, 0.696], ["La", 0.5622, 0.2379, 0.625], ["O", 0.4696, 0.6419, 0.6455], ["O", 0.347, 0.2445, 0.6514], ["O", 0.2289, 0.6057, 0.8234], ["Ba", 0.3011, 0.1368, 0.8652], ["Ba", 0.5019, 0.4876, 0.6844], ["O", 0.2589, 0.0032, 0.7853], ["La", 0.7139, 0.6792, 0.6216], ["O", 0.9271, 0.1645, 0.7669], ["Ba", 0.982, 0.4805, 0.6067], ["O", 0.6893, 0.2369, 0.778], ["O", 0.1611, 0.7888, 0.7009], ["O", 0.141, 0.3415, 0.9669], ["O", 0.1452, 0.3285, 0.5893], ["Ba", 0.8893, 0.614, 0.8819], ["O", 0.8928, 0.8401, 0.6517], ["La", 0.0951, 0.9085, 0.9314], ["La", 0.8293, 0.0218, 0.9329], ["O", 0.4812, 0.488, 0.9663], ["O", 0.0034, 0.0068, 0.9651], ["O", 0.3348, 0.0555, 0.9114]]}, "structure_after_r2scan": {"lattice_angstrom": [[9.228, 5.328, 0.0], [-9.228, 5.328, 0.0], [0.0, 0.0, 49.306]], "sites_fractional": [["Si", 0.0, 0.5003, 0.5441], ["Si", 0.1709, 0.8329, 0.5571], ["Si", 0.9994, 0.0003, 0.5574], ["Si", 0.163, 0.3302, 0.556], ["Si", 0.3267, 0.6547, 0.5557], ["Si", 0.3334, 0.1699, 0.5578], ["Si", 0.5032, 0.5006, 0.5564], ["Si", 0.6657, 0.8358, 0.5584], ["Si", 0.5009, 0.0064, 0.5569], ["Si", 0.6673, 0.3341, 0.5558], ["Si", 0.8409, 0.6702, 0.5569], ["Si", 0.8306, 0.1706, 0.5559], ["C", 0.1682, 0.6671, 0.5419], ["C", 0.3334, 0.0025, 0.544], ["C", 0.1656, 0.1661, 0.5437], ["C", 0.3334, 0.4952, 0.5429], ["C", 0.4959, 0.8316, 0.5452], ["C", 0.5009, 0.3341, 0.5434], ["C", 0.6706, 0.6701, 0.5447], ["C", 0.8319, 0.0015, 0.5443], ["C", 0.6655, 0.1679, 0.5426], ["C", 0.8329, 0.5013, 0.542], ["C", 0.0042, 0.8353, 0.5439], ["C", 0.0, 0.3329, 0.5416], ["Si", 0.1683, 0.6684, 0.5034], ["Si", 0.3331, 0.0012, 0.5056], ["Si", 0.1671, 0.1664, 0.5054], ["Si", 0.334, 0.4986, 0.5049], ["Si", 0.4997, 0.833, 0.5058], ["Si", 0.4993, 0.3325, 0.5053], ["Si", 0.6678, 0.6682, 0.5057], ["Si", 0.8322, 0.9994, 0.5057], ["Si", 0.6653, 0.1659, 0.5048], ["Si", 0.8315, 0.5001, 0.5035], ["Si", 0.001, 0.8346, 0.5055], ["Si", 0.0001, 0.3316, 0.5033], ["C", 0.1667, 0.5, 0.4921], ["C", 0.3333, 0.8333, 0.4921], ["C", 0.1667, 1.0, 0.4921], ["C", 0.3333, 0.3333, 0.4921], ["C", 0.5, 0.6667, 0.4921], ["C", 0.5, 0.1667, 0.4921], ["C", 0.6667, 0.5, 0.4921], ["C", 0.8333, 0.8333, 0.4921], ["C", 0.6667, 1.0, 0.4921], ["C", 0.8333, 0.3333, 0.4921], ["C", 0.0, 0.6667, 0.4921], ["C", 0.0, 0.1667, 0.4921], ["Si", 0.1667, 0.5, 0.4537], ["Si", 0.3333, 0.8333, 0.4537], ["Si", 0.1667, 1.0, 0.4537], ["Si", 0.3333, 0.3333, 0.4537], ["Si", 0.5, 0.6667, 0.4537], ["Si", 0.5, 0.1667, 0.4537], ["Si", 0.6667, 0.5, 0.4537], ["Si", 0.8333, 0.8333, 0.4537], ["Si", 0.6667, 1.0, 0.4537], ["Si", 0.8333, 0.3333, 0.4537], ["Si", 0.0, 0.6667, 0.4537], ["Si", 0.0, 0.1667, 0.4537], ["C", 0.1667, 0.6667, 0.4409], ["C", 0.3333, 0.0, 0.4409], ["C", 0.1667, 0.1667, 0.4409], ["C", 0.3333, 0.5, 0.4409], ["C", 0.5, 0.8333, 0.4409], ["C", 0.5, 0.3333, 0.4409], ["C", 0.6667, 0.6667, 0.4409], ["C", 0.8333, 0.0, 0.4409], ["C", 0.6667, 0.1667, 0.4409], ["C", 0.8333, 0.5, 0.4409], ["C", 0.0, 0.8333, 0.4409], ["C", 0.0, 0.3333, 0.4409], ["Si", 0.1667, 0.6667, 0.4026], ["Si", 0.3333, 0.0, 0.4026], ["Si", 0.1667, 0.1667, 0.4026], ["Si", 0.3333, 0.5, 0.4026], ["Si", 0.5, 0.8333, 0.4026], ["Si", 0.5, 0.3333, 0.4026], ["Si", 0.6667, 0.6667, 0.4026], ["Si", 0.8333, 0.0, 0.4026], ["Si", 0.6667, 0.1667, 0.4026], ["Si", 0.8333, 0.5, 0.4026], ["Si", 0.0, 0.8333, 0.4026], ["Si", 0.0, 0.3333, 0.4026], ["C", 1.0, 0.5, 0.3899], ["C", 0.1667, 0.8333, 0.3899], ["C", 0.0, 0.0, 0.3899], ["C", 0.1667, 0.3333, 0.3899], ["C", 0.3333, 0.6667, 0.3899], ["C", 0.3333, 0.1667, 0.3899], ["C", 0.5, 0.5, 0.3899], ["C", 0.6667, 0.8333, 0.3899], ["C", 0.5, 1.0, 0.3899], ["C", 0.6667, 0.3333, 0.3899], ["C", 0.8333, 0.6667, 0.3899], ["C", 0.8333, 0.1667, 0.3899], ["Si", 1.0, 0.5, 0.3515], ["Si", 0.1667, 0.8333, 0.3515], ["Si", 0.0, 0.0, 0.3515], ["Si", 0.1667, 0.3333, 0.3515], ["Si", 0.3333, 0.6667, 0.3515], ["Si", 0.3333, 0.1667, 0.3515], ["Si", 0.5, 0.5, 0.3515], ["Si", 0.6667, 0.8333, 0.3515], ["Si", 0.5, 1.0, 0.3515], ["Si", 0.6667, 0.3333, 0.3515], ["Si", 0.8333, 0.6667, 0.3515], ["Si", 0.8333, 0.1667, 0.3515], ["C", 0.1667, 0.6667, 0.3387], ["C", 0.3333, 0.0, 0.3387], ["C", 0.1667, 0.1667, 0.3387], ["C", 0.3333, 0.5, 0.3387], ["C", 0.5, 0.8333, 0.3387], ["C", 0.5, 0.3333, 0.3387], ["C", 0.6667, 0.6667, 0.3387], ["C", 0.8333, 0.0, 0.3387], ["C", 0.6667, 0.1667, 0.3387], ["C", 0.8333, 0.5, 0.3387], ["C", 0.0, 0.8333, 0.3387], ["C", 0.0, 0.3333, 0.3387], ["H", 0.1667, 0.6667, 0.317], ["H", 0.3333, 0.0, 0.317], ["H", 0.1667, 0.1667, 0.317], ["H", 0.3333, 0.5, 0.317], ["H", 0.5, 0.8333, 0.317], ["H", 0.5, 0.3333, 0.317], ["H", 0.6667, 0.6667, 0.317], ["H", 0.8333, 0.0, 0.317], ["H", 0.6667, 0.1667, 0.317], ["H", 0.8333, 0.5, 0.317], ["H", 0.0, 0.8333, 0.317], ["H", 0.0, 0.3333, 0.317], ["Si", 0.9998, 0.5001, 0.012], ["Si", 0.1691, 0.8356, 0.9996], ["Si", 0.0009, 0.0035, 0.9983], ["Si", 0.1648, 0.3351, 0.9992], ["Si", 0.3308, 0.662, 0.9986], ["Si", 0.3348, 0.1659, 0.9989], ["Si", 0.4927, 0.4947, 0.9993], ["Si", 0.6654, 0.8309, 0.9973], ["Si", 0.4999, 0.9991, 0.9992], ["Si", 0.6673, 0.3376, 0.0001], ["Si", 0.8431, 0.6722, 0.9997], ["Si", 0.8293, 0.1691, 0.9987], ["C", 0.1678, 0.6682, 0.0135], ["C", 0.3343, 0.9998, 0.0126], ["C", 0.1673, 0.1685, 0.0116], ["C", 0.331, 0.4991, 0.0129], ["C", 0.4992, 0.8307, 0.0114], ["C", 0.4994, 0.3331, 0.0127], ["C", 0.6679, 0.6647, 0.0107], ["C", 0.8318, 0.0011, 0.011], ["C", 0.6655, 0.1687, 0.0124], ["C", 0.8337, 0.5027, 0.014], ["C", 0.0037, 0.8385, 0.0125], ["C", 0.9977, 0.3313, 0.0136], ["Si", 0.1686, 0.6685, 0.0522], ["Si", 0.3334, 0.0005, 0.0506], ["Si", 0.1674, 0.167, 0.0502], ["Si", 0.3336, 0.4997, 0.0507], ["Si", 0.5003, 0.8324, 0.0501], ["Si", 0.499, 0.3324, 0.0507], ["Si", 0.6669, 0.6668, 0.05], ["Si", 0.8322, 0.9996, 0.0499], ["Si", 0.6656, 0.1661, 0.0506], ["Si", 0.8316, 0.5003, 0.0525], ["Si", 0.0008, 0.8354, 0.0507], ["Si", 0.9994, 0.331, 0.0522], ["C", 0.1667, 0.5, 0.0637], ["C", 0.3333, 0.8333, 0.0637], ["C", 0.1667, 1.0, 0.0637], ["C", 0.3333, 0.3333, 0.0637], ["C", 0.5, 0.6667, 0.0637], ["C", 0.5, 0.1667, 0.0637], ["C", 0.6667, 0.5, 0.0637], ["C", 0.8333, 0.8333, 0.0637], ["C", 0.6667, 1.0, 0.0637], ["C", 0.8333, 0.3333, 0.0637], ["C", 0.0, 0.6667, 0.0637], ["C", 0.0, 0.1667, 0.0637], ["Si", 0.1667, 0.5, 0.1021], ["Si", 0.3333, 0.8333, 0.1021], ["Si", 0.1667, 1.0, 0.1021], ["Si", 0.3333, 0.3333, 0.1021], ["Si", 0.5, 0.6667, 0.1021], ["Si", 0.5, 0.1667, 0.1021], ["Si", 0.6667, 0.5, 0.1021], ["Si", 0.8333, 0.8333, 0.1021], ["Si", 0.6667, 1.0, 0.1021], ["Si", 0.8333, 0.3333, 0.1021], ["Si", 0.0, 0.6667, 0.1021], ["Si", 0.0, 0.1667, 0.1021], ["C", 0.1667, 0.6667, 0.1149], ["C", 0.3333, 0.0, 0.1149], ["C", 0.1667, 0.1667, 0.1149], ["C", 0.3333, 0.5, 0.1149], ["C", 0.5, 0.8333, 0.1149], ["C", 0.5, 0.3333, 0.1149], ["C", 0.6667, 0.6667, 0.1149], ["C", 0.8333, 0.0, 0.1149], ["C", 0.6667, 0.1667, 0.1149], ["C", 0.8333, 0.5, 0.1149], ["C", 0.0, 0.8333, 0.1149], ["C", 0.0, 0.3333, 0.1149], ["Si", 0.1667, 0.6667, 0.1532], ["Si", 0.3333, 0.0, 0.1532], ["Si", 0.1667, 0.1667, 0.1532], ["Si", 0.3333, 0.5, 0.1532], ["Si", 0.5, 0.8333, 0.1532], ["Si", 0.5, 0.3333, 0.1532], ["Si", 0.6667, 0.6667, 0.1532], ["Si", 0.8333, 0.0, 0.1532], ["Si", 0.6667, 0.1667, 0.1532], ["Si", 0.8333, 0.5, 0.1532], ["Si", 0.0, 0.8333, 0.1532], ["Si", 0.0, 0.3333, 0.1532], ["C", 1.0, 0.5, 0.1659], ["C", 0.1667, 0.8333, 0.1659], ["C", 0.0, 0.0, 0.1659], ["C", 0.1667, 0.3333, 0.1659], ["C", 0.3333, 0.6667, 0.1659], ["C", 0.3333, 0.1667, 0.1659], ["C", 0.5, 0.5, 0.1659], ["C", 0.6667, 0.8333, 0.1659], ["C", 0.5, 1.0, 0.1659], ["C", 0.6667, 0.3333, 0.1659], ["C", 0.8333, 0.6667, 0.1659], ["C", 0.8333, 0.1667, 0.1659], ["Si", 1.0, 0.5, 0.2043], ["Si", 0.1667, 0.8333, 0.2043], ["Si", 0.0, 0.0, 0.2043], ["Si", 0.1667, 0.3333, 0.2043], ["Si", 0.3333, 0.6667, 0.2043], ["Si", 0.3333, 0.1667, 0.2043], ["Si", 0.5, 0.5, 0.2043], ["Si", 0.6667, 0.8333, 0.2043], ["Si", 0.5, 1.0, 0.2043], ["Si", 0.6667, 0.3333, 0.2043], ["Si", 0.8333, 0.6667, 0.2043], ["Si", 0.8333, 0.1667, 0.2043], ["C", 0.1667, 0.6667, 0.2171], ["C", 0.3333, 0.0, 0.2171], ["C", 0.1667, 0.1667, 0.2171], ["C", 0.3333, 0.5, 0.2171], ["C", 0.5, 0.8333, 0.2171], ["C", 0.5, 0.3333, 0.2171], ["C", 0.6667, 0.6667, 0.2171], ["C", 0.8333, 0.0, 0.2171], ["C", 0.6667, 0.1667, 0.2171], ["C", 0.8333, 0.5, 0.2171], ["C", 0.0, 0.8333, 0.2171], ["C", 0.0, 0.3333, 0.2171], ["H", 0.1667, 0.6667, 0.2388], ["H", 0.3333, 0.0, 0.2388], ["H", 0.1667, 0.1667, 0.2388], ["H", 0.3333, 0.5, 0.2388], ["H", 0.5, 0.8333, 0.2388], ["H", 0.5, 0.3333, 0.2388], ["H", 0.6667, 0.6667, 0.2388], ["H", 0.8333, 0.0, 0.2388], ["H", 0.6667, 0.1667, 0.2388], ["H", 0.8333, 0.5, 0.2388], ["H", 0.0, 0.8333, 0.2388], ["H", 0.0, 0.3333, 0.2388], ["O", 0.4462, 0.9763, 0.7201], ["O", 0.2956, 0.6213, 0.5881], ["O", 0.9952, 0.9968, 0.5901], ["O", 0.6286, 0.4098, 0.9097], ["O", 0.5056, 0.0023, 0.9664], ["O", 0.0526, 0.1077, 0.8311], ["Ba", 0.8662, 0.0736, 0.6239], ["La", 0.6374, 0.9956, 0.7508], ["O", 0.8577, 0.661, 0.5895], ["La", 0.3175, 0.3954, 0.6192], ["O", 0.7141, 0.0145, 0.8445], ["La", 0.6739, 0.5996, 0.9402], ["O", 0.4135, 0.0049, 0.8377], ["Ba", 0.215, 0.7403, 0.7485], ["La", 0.4246, 0.1483, 0.7983], ["Ba", 0.8798, 0.2703, 0.8071], ["O", 0.6495, 0.4637, 0.6472], ["O", 0.777, 0.2798, 0.7137], ["O", 0.871, 0.6718, 0.9669], ["La", 0.7404, 0.4099, 0.7505], ["O", 0.7558, 0.3589, 0.8435], ["La", 0.5481, 0.1909, 0.9362], ["O", 0.0783, 0.6804, 0.9134], ["Ba", 0.0551, 0.6893, 0.8142], ["O", 0.0253, 0.0823, 0.9008], ["O", 0.6538, 0.0674, 0.9086], ["Ba", 0.1404, 0.9525, 0.624], ["O", 0.5052, 0.5035, 0.5896], ["Ba", 0.4543, 0.791, 0.8201], ["O", 0.1049, 0.5384, 0.6494], ["Ba", 0.0175, 0.5063, 0.9522], ["O", 0.5898, 0.4143, 0.7848], ["O", 0.4754, 0.5698, 0.8184], ["Ba", 0.2636, 0.2848, 0.9328], ["O", 0.1725, 0.8215, 0.9669], ["Ba", 0.3741, 0.8188, 0.9295], ["O", 0.9535, 0.5385, 0.7724], ["Ba", 0.8514, 0.8154, 0.7024], ["La", 0.0604, 0.0437, 0.7759], ["O", 0.4081, 0.9256, 0.6545], ["Ba", 0.4489, 0.5284, 0.7597], ["O", 0.0736, 0.0335, 0.7283], ["La", 0.4287, 0.8123, 0.6148], ["La", 0.6238, 0.0709, 0.6852], ["O", 0.7462, 0.9798, 0.707], ["O", 0.8633, 0.7328, 0.8432], ["Ba", 0.8653, 0.4814, 0.6763], ["La", 0.6374, 0.4991, 0.8277], ["O", 0.3032, 0.6466, 0.9664], ["O", 0.7362, 0.2231, 0.6486], ["O", 0.5084, 0.0225, 0.5901], ["O", 0.8212, 0.7862, 0.9094], ["La", 0.2462, 0.3661, 0.8245], ["O", 0.3416, 0.1641, 0.9659], ["O", 0.3371, 0.1815, 0.591], ["La", 0.6176, 0.1361, 0.8648], ["O", 0.1854, 0.8119, 0.5894], ["Ba", 0.0081, 0.2415, 0.7212], ["O", 0.8408, 0.2024, 0.5877], ["O", 0.6879, 0.3685, 0.9677], ["O", 0.4681, 0.7801, 0.7692], ["O", 0.8348, 0.1883, 0.9658], ["O", 0.4152, 0.2856, 0.8387], ["O", 0.658, 0.8382, 0.5921], ["O", 0.2766, 0.51, 0.7116], ["O", 0.6668, 0.5409, 0.7219], ["O", 0.252, 0.2697, 0.782], ["La", 0.8757, 0.9493, 0.8617], ["O", 0.6684, 0.8243, 0.9639], ["La", 0.2744, 0.6684, 0.6792], ["O", 0.6856, 0.3529, 0.5882], ["Ba", 0.2525, 0.0096, 0.6961], ["La", 0.5473, 0.2279, 0.6234], ["O", 0.4542, 0.6261, 0.645], ["O", 0.3222, 0.2225, 0.651], ["O", 0.1682, 0.5317, 0.8231], ["Ba", 0.2396, 0.0595, 0.8645], ["Ba", 0.4688, 0.4509, 0.6846], ["O", 0.2058, 0.9317, 0.7848], ["La", 0.7055, 0.6699, 0.622], ["O", 0.887, 0.1133, 0.7669], ["Ba", 0.9817, 0.4836, 0.6048], ["O", 0.6301, 0.169, 0.7783], ["O", 0.1122, 0.7317, 0.6994], ["O", 0.1416, 0.3392, 0.9669], ["O", 0.14, 0.3257, 0.5888], ["Ba", 0.863, 0.568, 0.8828], ["O", 0.8812, 0.845, 0.6505], ["La", 0.0739, 0.8869, 0.9318], ["La", 0.8212, 0.0206, 0.9343], ["O", 0.4731, 0.4823, 0.9664], ["O", 0.0006, 0.0039, 0.965], ["O", 0.3209, 0.0405, 0.9112]]}, "definitions": "The barrier for holes is the channel's valence edge less the insulator's, and that for electrons is the insulator's conduction edge less the channel's. By our own rule, the glass's valence edge passes over one filled level for every 20 anions, which in oxides usually puts it 0.2 to 0.7 eV under the highest, and with nitrogen can put it further. Its conduction edge passes over up to as many empty levels that are spread over fewer than ten atoms.", "run_times": ["r²SCAN and HSE06 on the channel's crystal (8 atoms): 8 s on 16 vCPUs (Intel Xeon).", "melt, quench and vibrations of the glass with PET-MAD, 6 runs (90 atoms): 2,168 to 2,321 s each on 4 vCPUs (AMD EPYC).", "r²SCAN relaxation of the glass in the DFT code, 6 runs (90 atoms): 273 to 904 s each on 16 vCPUs (AMD EPYC, Intel Xeon).", "levels of the glass in the DFT code, once with HSE06 and twice with dielectric-dependent PBE0, 6 runs (90 atoms): 292 to 607 s each on 16 vCPUs (AMD EPYC, Intel Xeon).", "melt and quench of the insulator on the channel with PET-MAD, 10 runs (261 atoms): 976 to 1,851 s each on 16 vCPUs (AMD EPYC).", "r²SCAN relaxation of the stack in the DFT code, 10 runs (357 atoms): 271 to 457 s each on 16 vCPUs (AMD EPYC, Intel Xeon)."]}